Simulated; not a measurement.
{"material": "amorphous SiO₂/largely crystalline HfO₂ with an oxide layer of 75% Ti and 25% Tc", "family": "dipole layers between amorphous silica and largely crystalline hafnia", "design": {"dopant": "Tc", "codopant": "Ti", "share": 75}, "added_cations_1e14_per_cm2": {"Tc": 1.81, "Ti": 5.44}, "method": "Learned potentials made this structure. NEP89 quenched the two films, and PET-MAD relaxed them, and then, with every mass set to 25 u, melted the middle of the stack at 5000 K, held it at 3200 K for 4.5 ps, cooled it to 1400 K in 9 ps and then to 100 K, and relaxed it. r²SCAN at 500 eV (PAW, Γ point, dipole correction) then relaxed it for up to 12 steps, towards 0.12 eV/Å. Atoms tagged 0 stayed where the potentials put them, and those tagged 2 moved as one body. The undoped stacks' and crystalline oxides' values were calculated beforehand in the DFT code, with the same PAW files. A threshold shift is the vacuum step of a blank, which is the same stack with a layer of HfO₂, less this stack's. In trials with Tc alone, no chain of bonds joined the silica to the hafnia in 8 of 11 cells. The shift of such a cell is that of two separate faces with the oxide between them, and not of a bonded gate stack.", "check_against_measurements": "This method missed its check: for six elements, differences between mean shifts were 0.32 V off, where 0.25 was allowed and predicting no change gives 0.44. That supports a large change's direction, and not its size. The other quantities are unchecked. No measured shift was compared for Tc. Measured with Ti alone, in other stacks: about +0.25 V for 1 nm of its oxide (Maeng et al., Applied Physics Letters 96, 082905, 2010).", "limits": "There is no silicon channel, gate metal or fixed charge, and the layer was put at the interface by hand. The potentials have no explicit long-range electrostatics. PET-MAD's energies favour large dipoles more than r²SCAN's do, so it probably exaggerates differences between layers. The slab's free faces can set its gap. The melt's height is fixed by an assumed volume for each oxide, which the added thickness mostly repeats.", "note": "This is one small glass. Its step scatters from glass to glass by 0.6 to 1.2 V, depending on the layer, so only the mean of many is a prediction. A state's shares are as the DFT code divides it among the atoms, and another division would give other shares.", "zero_of_the_shifts": "The blank only adds HfO₂ to HfO₂, which should shift nothing, yet its vacuum step lies 0.26 ± 0.05 V from that of the stack with no layer, for an unknown cause. So the zero of these shifts is unsure by about that much, and those from the blank were mostly more negative than the measured ones.", "threshold_shift_of_all_cells_V": {"mean": -0.349, "standard_error": 0.079, "cells": 114, "mean_from_the_stack_with_no_layer": -0.101}, "left_out_of_the_mean_because": "the gap was under 0.2 eV", "r2SCAN": {"vacuum_step_hafnia_less_silica_eV": 0.176, "slab_gap_eV": 0.179, "highest_filled_state_shares": {"O": 0.95, "Si": 0.0, "Hf": 0.02, "Ti": 0.03, "Tc": 0.0}, "lowest_empty_state_shares": {"O": 0.48, "Si": 0.02, "Hf": 0.0, "Ti": 0.01, "Tc": 0.49}, "threshold_shift_V": -1.669, "largest_force_left_eV_per_angstrom": 2.864, "dopants": {"Tc": {"effective_coordination_number": 4.12, "oxygen_bond_angstrom": 1.74, "share_of_its_oxygens_on_Si": 0.44, "share_of_its_oxygens_on_Hf": 0.0}, "Ti": {"effective_coordination_number": 4.17, "oxygen_bond_angstrom": 1.848, "share_of_its_oxygens_on_Si": 0.04, "share_of_its_oxygens_on_Hf": 0.78}}, "Si_O_Si_bridges": 45, "oxygens_on_one_Si": 6, "O_O_bonds": 0}, "structure_from_the_learned_potentials": {"cell_angstrom": [10.5, 10.5, 30.0], "elements": "O Si Si O O Si Si O O Si O O Si O O O O O Si O O O O O O O O O Si O O Si O O O Si Si O O O Si O O O Si O O Si O O Si Si Si O Si O O O O Si O O Si Si Si O Si Si O O O O Hf Hf O Hf Hf O O O Hf Hf O O O O O O O O O O Hf O O O Hf Hf Hf O O O O O O Hf O Hf O O O O O O O O O Hf Hf Hf O O O Hf O O O Hf O O Hf Hf Hf O O Hf O O Hf O O Hf O Hf Ti O O Ti Ti O O O O O O O Ti Ti O Ti O O Tc O O O O O O Tc O", "tags": "100010111110100100110000101010101110111100001000010111000110101000100110121112112212122212122221121221112221121211222221211111121211212222111122111111111111111111111111111", "positions_angstrom": [[10.497, 0.187, 10.012], [2.773, 7.508, 6.195], [5.548, 6.995, 6.999], [3.584, 1.217, 7.94], [2.72, 0.507, 10.305], [3.217, 6.475, 8.706], [10.072, 5.257, 10.749], [3.492, 8.704, 11.551], [4.672, 9.732, 9.406], [7.043, 9.932, 11.202], [8.084, 2.502, 9.444], [2.497, 7.604, 7.795], [1.245, 0.752, 10.925], [8.548, 8.969, 6.037], [0.393, 4.509, 6.774], [10.292, 6.034, 14.032], [6.854, 7.806, 7.511], [10.115, 5.268, 9.137], [4.02, 0.72, 9.374], [6.364, 8.426, 10.957], [9.142, 8.653, 8.608], [6.147, 5.694, 6.238], [2.276, 0.732, 5.808], [8.913, 0.657, 7.574], [1.103, 4.837, 11.113], [10.33, 0.14, 5.43], [1.19, 0.103, 12.409], [8.212, 4.478, 7.481], [0.028, 7.139, 12.904], [4.796, 1.503, 5.658], [8.901, 4.229, 11.211], [2.027, 4.667, 6.728], [2.973, 6.648, 10.257], [10.2, 8.656, 13.412], [5.063, 1.881, 9.851], [0.05, 9.358, 9.028], [5.066, 3.485, 9.592], [1.575, 7.259, 12.386], [5.573, 10.493, 11.744], [2.613, 6.806, 16.894], [6.69, 4.342, 6.938], [7.545, 0.778, 5.314], [4.416, 7.71, 6.043], [2.776, 3.269, 6.318], [0.838, 9.79, 13.821], [5.593, 3.934, 8.081], [2.401, 5.958, 5.76], [9.656, 5.201, 7.589], [9.346, 6.672, 6.978], [8.197, 10.233, 12.32], [8.824, 0.057, 6.042], [2.183, 3.65, 11.025], [2.198, 7.837, 11.036], [1.061, 8.433, 10.008], [1.202, 10.078, 6.135], [2.55, 5.073, 8.216], [4.798, 6.534, 8.36], [9.75, 6.645, 11.525], [3.549, 3.861, 10.134], [6.364, 1.635, 6.071], [6.248, 4.101, 10.537], [6.475, 1.238, 7.653], [7.653, 3.327, 10.777], [3.366, 1.736, 6.425], [7.773, 1.135, 8.637], [0.888, 9.844, 7.726], [4.881, 9.205, 10.952], [8.456, 7.984, 7.303], [6.737, 3.186, 5.826], [1.206, 2.377, 10.814], [7.532, 0.033, 9.793], [1.851, 8.677, 5.542], [4.682, 3.524, 20.541], [4.608, 2.178, 24.26], [1.557, 1.652, 19.879], [7.992, 3.3, 20.463], [1.156, 8.418, 20.518], [2.856, 1.03, 24.684], [0.299, 0.356, 14.92], [8.277, 3.903, 15.765], [2.854, 10.096, 23.157], [6.36, 10.094, 23.155], [3.202, 9.468, 17.309], [4.607, 3.431, 22.678], [3.044, 7.298, 20.333], [6.359, 8.721, 24.625], [9.857, 8.72, 24.636], [8.118, 8.683, 22.674], [4.558, 5.168, 19.387], [2.855, 6.282, 24.686], [6.438, 9.905, 20.992], [4.607, 0.706, 22.869], [9.855, 4.84, 23.161], [8.107, 5.959, 22.866], [6.358, 1.029, 24.683], [2.834, 9.825, 20.969], [8.17, 8.58, 20.554], [4.607, 7.429, 24.257], [2.658, 5.895, 18.672], [1.099, 8.683, 22.674], [8.109, 3.433, 22.676], [9.98, 9.884, 21.051], [8.132, 4.707, 18.999], [6.274, 2.137, 20.791], [1.106, 0.71, 22.868], [2.854, 4.842, 23.164], [4.606, 5.956, 22.87], [0.945, 3.376, 20.58], [6.418, 4.671, 20.982], [6.358, 3.471, 24.631], [0.983, 9.809, 18.999], [8.109, 0.71, 22.865], [9.933, 5.87, 17.176], [6.358, 5.344, 17.32], [1.106, 3.431, 22.681], [2.853, 8.722, 24.625], [6.357, 6.281, 24.684], [8.109, 2.176, 24.259], [6.357, 4.843, 23.16], [6.465, 6.069, 19.214], [4.608, 8.681, 22.674], [1.038, 4.637, 19.059], [6.391, 7.382, 20.876], [6.461, 0.712, 19.258], [2.992, 5.502, 14.501], [2.082, 9.026, 14.499], [9.771, 4.621, 21.006], [8.108, 7.429, 24.256], [0.641, 3.228, 15.729], [9.853, 3.468, 24.635], [9.827, 6.019, 19.207], [2.759, 0.349, 18.985], [1.104, 7.43, 24.258], [2.807, 4.186, 21.063], [9.854, 6.277, 24.686], [9.857, 10.091, 23.159], [9.857, 1.026, 24.686], [1.104, 5.957, 22.87], [4.69, 8.478, 20.558], [8.152, 7.302, 18.975], [7.421, 2.406, 18.6], [9.977, 4.836, 15.618], [2.857, 3.471, 24.636], [1.106, 2.176, 24.263], [7.117, 3.764, 17.173], [3.161, 4.272, 17.428], [5.298, 4.342, 13.622], [3.89, 2.76, 17.201], [2.994, 8.238, 15.924], [4.655, 10.067, 19.227], [1.008, 7.144, 18.966], [5.279, 7.701, 18.604], [9.652, 2.099, 20.439], [6.28, 10.406, 17.361], [7.554, 1.271, 14.715], [5.619, 2.848, 16.659], [0.743, 1.548, 16.322], [10.045, 0.56, 19.441], [7.294, 2.337, 12.047], [5.111, 9.094, 17.395], [4.775, 8.276, 15.758], [10.152, 1.286, 17.691], [3.685, 4.074, 13.968], [9.866, 7.38, 20.83], [8.316, 10.275, 19.256], [4.231, 2.127, 19.028], [2.428, 1.428, 17.143], [9.77, 2.144, 13.21], [3.536, 2.812, 15.108], [8.295, 1.366, 13.236], [2.808, 3.446, 12.523]]}, "structure_after_r2SCAN": {"cell_angstrom": [10.5, 10.5, 30.0], "elements": "O Si Si O O Si Si O O Si O O Si O O O O O Si O O O O O O O O O Si O O Si O O O Si Si O O O Si O O O Si O O Si O O Si Si Si O Si O O O O Si O O Si Si Si O Si Si O O O O Hf Hf O Hf Hf O O O Hf Hf O O O O O O O O O O Hf O O O Hf Hf Hf O O O O O O Hf O Hf O O O O O O O O O Hf Hf Hf O O O Hf O O O Hf O O Hf Hf Hf O O Hf O O Hf O O Hf O Hf Ti O O Ti Ti O O O O O O O Ti Ti O Ti O O Tc O O O O O O Tc O", "tags": "100010111110100100110000101010101110111100001000010111000110101000100110121112112212122212122221121221112221121211222221211111121211212222111122111111111111111111111111111", "positions_angstrom": [[10.459, 0.248, 9.911], [2.773, 7.508, 6.195], [5.548, 6.995, 6.999], [3.584, 1.217, 7.94], [2.679, 0.535, 10.29], [3.217, 6.475, 8.706], [10.103, 5.267, 10.736], [3.533, 8.756, 11.576], [4.673, 9.768, 9.46], [7.057, 10.118, 11.33], [8.103, 2.535, 9.374], [2.497, 7.604, 7.795], [1.184, 0.88, 10.783], [8.548, 8.969, 6.037], [0.393, 4.509, 6.774], [10.258, 6.16, 13.955], [6.854, 7.806, 7.511], [10.115, 5.268, 9.137], [4.007, 0.744, 9.386], [6.42, 8.576, 11.106], [9.142, 8.653, 8.608], [6.147, 5.694, 6.238], [2.276, 0.732, 5.808], [8.913, 0.657, 7.574], [1.141, 4.896, 11.138], [10.33, 0.14, 5.43], [0.97, 0.375, 12.304], [8.212, 4.478, 7.481], [-0.004, 7.219, 12.805], [4.796, 1.503, 5.658], [8.929, 4.255, 11.179], [2.027, 4.667, 6.728], [2.956, 6.71, 10.249], [10.034, 8.742, 13.135], [5.029, 1.917, 9.849], [0.05, 9.358, 9.028], [5.101, 3.516, 9.607], [1.581, 7.422, 12.435], [5.543, 10.645, 11.771], [2.407, 7.152, 16.65], [6.69, 4.342, 6.938], [7.545, 0.778, 5.314], [4.416, 7.71, 6.043], [2.776, 3.269, 6.318], [0.357, 10.051, 13.598], [5.593, 3.934, 8.081], [2.401, 5.958, 5.76], [9.656, 5.201, 7.589], [9.346, 6.672, 6.978], [8.193, 10.422, 12.46], [8.824, 0.057, 6.042], [2.212, 3.706, 10.978], [2.232, 7.91, 11.052], [1.082, 8.508, 10.036], [1.202, 10.078, 6.135], [2.55, 5.073, 8.216], [4.798, 6.534, 8.36], [9.788, 6.689, 11.424], [3.602, 3.967, 10.135], [6.364, 1.635, 6.071], [6.301, 4.092, 10.543], [6.475, 1.238, 7.653], [7.711, 3.312, 10.749], [3.366, 1.736, 6.425], [7.773, 1.135, 8.637], [0.888, 9.844, 7.726], [4.932, 9.301, 11.024], [8.456, 7.984, 7.303], [6.737, 3.186, 5.826], [1.215, 2.489, 10.604], [7.537, 0.097, 9.854], [1.851, 8.677, 5.542], [4.484, 3.877, 20.373], [4.454, 2.511, 24.082], [1.204, 1.915, 19.652], [7.813, 3.602, 20.292], [1.028, 8.7, 20.338], [2.703, 1.363, 24.506], [-0.658, 0.635, 14.367], [8.068, 4.189, 15.636], [2.701, 10.428, 22.979], [6.206, 10.427, 22.977], [2.98, 9.749, 17.278], [4.454, 3.764, 22.5], [2.913, 7.674, 20.075], [6.206, 9.054, 24.447], [9.704, 9.053, 24.458], [7.965, 9.016, 22.496], [4.368, 5.489, 19.163], [2.702, 6.615, 24.508], [6.313, 10.244, 20.789], [4.454, 1.039, 22.692], [9.701, 5.173, 22.983], [7.953, 6.292, 22.688], [6.205, 1.362, 24.505], [2.708, 10.177, 20.774], [8.014, 8.865, 20.382], [4.453, 7.762, 24.079], [2.478, 6.198, 18.445], [0.946, 9.016, 22.496], [7.956, 3.766, 22.499], [9.832, 10.213, 20.88], [7.913, 4.996, 18.815], [6.047, 2.473, 20.419], [0.953, 1.043, 22.69], [2.7, 5.175, 22.986], [4.452, 6.289, 22.693], [0.769, 3.686, 20.417], [6.25, 5.002, 20.803], [6.205, 3.804, 24.454], [0.831, 10.084, 18.854], [7.956, 1.042, 22.687], [9.811, 6.019, 17.015], [6.201, 5.675, 17.136], [0.953, 3.764, 22.503], [2.7, 9.055, 24.447], [6.204, 6.614, 24.506], [7.956, 2.509, 24.081], [6.204, 5.176, 22.982], [6.277, 6.401, 19.041], [4.455, 9.014, 22.496], [0.902, 4.916, 18.884], [6.21, 7.721, 20.682], [6.47, 0.984, 18.986], [3.227, 5.521, 14.237], [1.48, 9.754, 14.728], [9.607, 4.941, 20.794], [7.955, 7.762, 24.078], [0.48, 3.292, 15.554], [9.699, 3.802, 24.457], [9.666, 6.305, 19.044], [2.588, 0.682, 18.869], [0.95, 7.763, 24.08], [2.619, 4.54, 20.893], [9.7, 6.61, 24.508], [9.704, 10.424, 22.981], [9.704, 1.358, 24.508], [0.951, 6.29, 22.692], [4.562, 8.881, 20.36], [8.002, 7.574, 18.81], [7.518, 2.63, 18.415], [9.832, 4.946, 15.493], [2.704, 3.804, 24.458], [0.953, 2.509, 24.085], [7.001, 4.099, 17.119], [2.911, 4.632, 17.092], [5.441, 4.196, 13.376], [3.636, 3.087, 17.124], [2.694, 8.674, 15.84], [4.554, 10.511, 19.006], [0.838, 7.425, 18.771], [5.152, 8.081, 18.391], [9.459, 2.398, 20.355], [6.189, 10.683, 17.11], [7.435, 1.829, 14.659], [5.441, 3.09, 16.904], [0.561, 1.618, 16.108], [9.941, 0.865, 19.367], [7.475, 2.248, 11.962], [4.931, 9.46, 17.199], [4.451, 8.767, 15.518], [10.002, 1.426, 17.425], [3.846, 4.036, 13.797], [9.726, 7.695, 20.647], [8.226, 10.5, 19.051], [3.692, 2.571, 18.968], [2.217, 1.676, 16.949], [9.556, 2.942, 13.348], [3.683, 2.848, 15.008], [8.505, 1.578, 13.401], [2.824, 3.373, 12.449]]}, "run_times": ["melt and quench of 2 cells with the learned potential PET-MAD, 64 runs (171 atoms): 2,274 to 5,690 s each on 4 vCPUs (AMD EPYC, Intel Xeon).", "r²SCAN relaxation, 128 runs (171 atoms): 137 to 883 s each on 16 vCPUs (AMD EPYC, Intel Xeon).", "HSE06 single point, 3 runs (171 atoms): 1,009 to 1,162 s each on 16 vCPUs (AMD EPYC)."]}